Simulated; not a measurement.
{"material": "amorphous Si₅₀N₃₄H₁₆ at 2.310 g/cm³", "family": "covalent amorphous films", "design": {"base": "Si", "second": "H", "second_percent": 16, "third": "N", "third_percent": 34, "fourth": null, "fourth_percent": 0, "packing": 88}, "nominal_atomic_percent": {"H": 16.0, "N": 34.0, "Si": 50.0}, "method": "One cell of this glass, which learned potentials quenched from the melt and DFT then relaxed. One cell's values scatter about the glass's. Springs hindered gas molecules from forming while it was hot, and where there is Si they also hinder any O from bonding to C or H. The density is an input. So fast a quench leaves far more dangling bonds than a real film has, and the composition may really crystallise or unmix. VASP then calculated the cells in r²SCAN+rVV10 at one k-point, without spin. A cell counts as relaxed if no force is over 0.15 eV/Å. A learned potential proposes how the ions follow a strain or a field, and directions in which it slides are pinned. That can leave one cell's modulus a fifth too high. The moduli are Voigt's averages, an upper bound. Neighbours are counted within 0.4 Å of the sum of their covalent radii but not across four-membered rings, and their means are over the atoms other than hydrogen. The mean bond length averages each kind of bond's median, and leaves out bonds to hydrogen. The formation energy is from the elements' crystals and molecules, whose runs had their own cutoff and k-meshes, with no correction. The electrons' responses are plain r²SCAN's. The spectrum is of independent electrons on a finer mesh, with the empty bands raised by HSE06's shift. The index is at 633 nm, from ε∞ in a finite field, with that spectrum's dispersion. A defect's absorption can pull a cell's index below √ε∞.", "check_against_measurements": {"summary": "Against measurements on deposited films, at their measured densities, this method's mean error, and its root-mean-square error in a change, were: Young's modulus 15% high and 31% (9 cases, and 4 with no value); index 31% high and 76% (10 cases, and 7 with no value); dielectric constant κ 4% low and 23% (13 cases, and 1 with no value). Over amorphous materials of all sorts, they were 1% high and 2% for 50 bond lengths, and 1% high and 13% for 53 coordination numbers. The index did no better than predicting no change. No formation energy or thermal conductivity was compared.", "properties": {"Young's modulus": {"bar": "missed, with an error in a change of 31%, against a bar of 22% and 143% for predicting no change", "least_change_taken_as_resolved": "37%"}, "dielectric constant κ": {"bar": "missed, with an error in a change of 23%, against a bar of 15% and 40% for predicting no change", "least_change_taken_as_resolved": "27%"}, "mean bond length": {"bar": "missed, with an error in a change of 2.7% among films, against a bar of 2% and 22% for predicting no change", "least_change_taken_as_resolved": "4%"}, "mean coordination number": {"bar": "missed, with an error in a change of 13% (15% among films), against a bar of 10% and 69% for predicting no change", "least_change_taken_as_resolved": "17%"}}, "failed": {"refractive index": "an error in a change of 76%, against a bar of 3.5% and 18% for predicting no change"}}, "atoms_in_the_cell": {"H": 18, "N": 38, "Si": 56}, "density_g_per_cm3": 2.31, "youngs_modulus_gpa": 122.733, "mean_coordination": 3.574, "mean_bond_length_angstrom": 1.957, "formation_energy_ev_per_atom": -0.514, "pressure_gpa": -2.374, "bulk_modulus_gpa": 75.927, "shear_modulus_gpa": 49.868, "failures": [], "structure_from_the_learned_potential": {"cubic_cell_side_angstrom": 11.513, "positions_angstrom": {"H": [[4.649, 5.404, 10.842], [1.107, 6.973, 6.536], [5.888, 11.001, 5.798], [10.045, 4.806, 1.322], [1.312, 1.655, 5.262], [2.351, 3.957, 3.612], [2.448, 6.88, 4.349], [9.108, 10.883, 0.712], [4.204, 6.87, 10.181], [3.079, 0.036, 6.111], [0.523, 1.06, 3.308], [3.494, 4.492, 0.763], [10.224, 0.986, 5.944], [3.486, 10.741, 9.462], [5.244, 8.107, 1.42], [0.396, 1.447, 8.51], [0.847, 4.529, 0.323], [5.269, 3.111, 9.254]], "N": [[7.315, 5.731, 1.663], [3.271, 3.653, 0.227], [9.416, 1.126, 3.586], [4.449, 1.27, 10.633], [1.133, 11.05, 9.974], [7.918, 10.176, 3.702], [7.186, 4.719, 9.511], [10.185, 0.815, 10.474], [5.365, 10.827, 4.935], [11.009, 3.259, 4.296], [1.131, 2.062, 10.947], [0.192, 11.198, 0.956], [10.774, 10.937, 7.904], [3.034, 11.194, 3.501], [10.779, 2.312, 1.46], [5.336, 0.861, 7.935], [9.821, 2.23, 8.157], [5.378, 9.966, 10.885], [1.524, 8.756, 0.213], [3.473, 3.931, 7.064], [0.707, 3.499, 6.936], [7.473, 1.778, 9.632], [4.342, 1.58, 1.889], [2.334, 3.951, 4.629], [5.988, 3.351, 0.208], [5.464, 10.545, 2.149], [1.73, 4.501, 9.424], [4.303, 1.968, 4.708], [6.669, 1.182, 3.384], [5.795, 3.736, 2.984], [2.702, 2.001, 8.655], [8.196, 3.064, 1.909], [3.07, 10.945, 0.593], [8.08, 0.15, 7.315], [9.279, 3.47, 10.792], [7.99, 3.384, 4.667], [4.919, 6.158, 10.226], [5.245, 4.514, 5.504]], "Si": [[1.415, 1.193, 9.487], [10.039, 7.92, 1.472], [0.912, 6.098, 9.35], [3.471, 7.986, 4.492], [4.668, 5.221, 7.012], [6.794, 4.032, 1.595], [4.354, 1.668, 8.942], [6.607, 3.186, 10.103], [0.346, 7.558, 11.241], [0.962, 3.097, 5.259], [2.057, 9.731, 3.726], [5.236, 2.135, 3.251], [11.342, 9.453, 7.127], [8.302, 6.546, 0.466], [8.057, 2.146, 3.401], [6.082, 8.008, 7.857], [8.787, 5.065, 10.172], [9.59, 3.886, 5.214], [6.546, 4.47, 4.405], [7.952, 7.752, 6.359], [9.2, 2.053, 9.752], [10.288, 5.683, 8.518], [9.585, 3.443, 0.993], [4.118, 11.09, 10.733], [6.553, 9.807, 9.518], [5.976, 5.86, 8.899], [10.899, 10.931, 9.624], [8.145, 8.497, 4.132], [1.693, 7.781, 7.658], [0.422, 6.577, 2.213], [9.534, 10.916, 3.601], [3.821, 3.485, 5.407], [3.895, 11.413, 2.023], [2.05, 8.251, 1.852], [10.255, 10.316, 1.479], [11.335, 1.255, 0.239], [3.904, 0.266, 4.926], [4.474, 2.432, 0.397], [10.518, 7.782, 3.905], [11.368, 9.809, 4.781], [6.025, 9.483, 0.901], [6.918, 0.523, 8.428], [10.882, 1.943, 3.158], [2.1, 3.538, 8.002], [7.887, 8.65, 11.079], [4.139, 7.138, 2.305], [10.484, 3.608, 7.349], [9.214, 6.163, 4.928], [1.719, 3.69, 11.007], [1.494, 10.462, 0.07], [10.045, 8.781, 10.125], [6.406, 11.004, 3.558], [7.391, 6.37, 3.358], [9.746, 7.885, 7.885], [9.645, 0.666, 7.262], [3.972, 7.525, 6.784]]}}, "structure_relaxed_by_dft": {"cubic_cell_side_angstrom": 11.513, "positions_angstrom": {"H": [[4.326, 5.426, 10.607], [1.09, 6.956, 6.518], [5.931, 11.023, 5.794], [10.066, 4.812, 1.342], [1.277, 1.631, 5.299], [2.346, 3.904, 3.6], [2.43, 6.831, 4.401], [9.082, 10.87, 0.728], [4.365, 7.058, 10.232], [3.087, 0.038, 6.147], [0.562, 1.071, 3.311], [3.523, 4.503, 0.734], [10.264, 0.998, 5.938], [3.446, 10.751, 9.452], [5.245, 8.097, 1.419], [0.381, 1.436, 8.512], [0.828, 4.517, 0.341], [5.241, 3.161, 9.26]], "N": [[7.325, 5.719, 1.67], [3.277, 3.653, 0.219], [9.428, 1.135, 3.581], [4.448, 1.268, 10.624], [1.13, 11.037, 9.985], [7.933, 10.191, 3.689], [7.186, 4.719, 9.523], [10.187, 0.81, 10.471], [5.391, 10.837, 4.94], [11.009, 3.26, 4.303], [1.133, 2.049, 10.949], [0.178, 11.184, 0.953], [10.779, 10.931, 7.909], [3.051, 11.197, 3.521], [10.784, 2.305, 1.463], [5.352, 0.89, 7.907], [9.838, 2.236, 8.162], [5.367, 9.965, 10.873], [1.527, 8.745, 0.245], [3.465, 3.934, 7.061], [0.703, 3.513, 6.944], [7.476, 1.781, 9.615], [4.34, 1.576, 1.886], [2.333, 3.924, 4.621], [5.996, 3.323, 0.208], [5.463, 10.554, 2.146], [1.724, 4.493, 9.438], [4.317, 1.963, 4.708], [6.673, 1.186, 3.37], [5.794, 3.734, 2.975], [2.701, 2.0, 8.65], [8.205, 3.062, 1.902], [3.065, 10.946, 0.596], [8.099, 0.158, 7.315], [9.301, 3.471, 10.795], [7.998, 3.394, 4.651], [4.861, 6.176, 10.182], [5.249, 4.506, 5.509]], "Si": [[1.421, 1.179, 9.481], [10.078, 7.929, 1.467], [0.917, 6.094, 9.367], [3.448, 7.952, 4.523], [4.676, 5.206, 7.023], [6.793, 4.022, 1.585], [4.357, 1.661, 8.929], [6.597, 3.179, 10.093], [0.347, 7.577, 11.223], [0.959, 3.087, 5.272], [2.071, 9.739, 3.734], [5.235, 2.138, 3.244], [11.379, 9.454, 7.127], [8.313, 6.537, 0.471], [8.06, 2.15, 3.393], [6.082, 8.01, 7.851], [8.788, 5.057, 10.182], [9.598, 3.922, 5.2], [6.541, 4.455, 4.401], [7.969, 7.78, 6.358], [9.196, 2.05, 9.752], [10.288, 5.683, 8.536], [9.598, 3.449, 1.001], [4.104, 11.089, 10.724], [6.538, 9.814, 9.498], [5.968, 5.845, 8.893], [10.898, 10.923, 9.632], [8.105, 8.501, 4.107], [1.683, 7.759, 7.653], [0.429, 6.517, 2.263], [9.545, 10.929, 3.619], [3.825, 3.476, 5.405], [3.89, 11.412, 2.029], [2.052, 8.244, 1.894], [10.244, 10.33, 1.494], [11.332, 1.249, 0.242], [3.923, 0.264, 4.959], [4.478, 2.427, 0.393], [10.524, 7.816, 3.902], [11.376, 9.847, 4.781], [6.001, 9.489, 0.9], [6.92, 0.505, 8.421], [10.905, 1.946, 3.161], [2.1, 3.54, 8.004], [7.858, 8.619, 11.034], [4.158, 7.094, 2.363], [10.488, 3.62, 7.358], [9.187, 6.2, 4.933], [1.713, 3.677, 11.024], [1.492, 10.451, 0.085], [10.026, 8.755, 10.1], [6.415, 11.014, 3.553], [7.363, 6.368, 3.351], [9.786, 7.86, 7.842], [9.661, 0.675, 7.247], [3.969, 7.499, 6.813]]}}, "run_times": ["melt and quenches on learned NEPs in LAMMPS, and an anneal on PET-MAD-S 1.6, 6 runs (112 atoms): 2,759 to 3,223 s each on 4 vCPUs (Intel Xeon).", "r²SCAN+rVV10 relaxation in VASP, 6 runs (112 atoms): 344 to 1,599 s each on 16 vCPUs (AMD EPYC, Intel Xeon).", "r²SCAN response to a field in VASP, 4 runs (112 atoms): 953 to 2,195 s each on 16 vCPUs (AMD EPYC, Intel Xeon).", "r²SCAN+rVV10 force constants in VASP, 4 runs (112 atoms): 512 to 578 s each on 16 vCPUs (AMD EPYC, Intel Xeon).", "r²SCAN+rVV10 elastic constants in VASP, 6 runs (112 atoms): 909 to 1,390 s each on 16 vCPUs (AMD EPYC, Intel Xeon).", "HSE06 levels in VASP, 4 runs (112 atoms): 105 to 166 s each on 16 vCPUs (AMD EPYC, Intel Xeon).", "r²SCAN optical spectrum in VASP, 4 runs (112 atoms): 416 to 792 s each on 16 vCPUs (AMD EPYC).", "r²SCAN response to a field in VASP (again, by damped steps, as the Born charges had missed their sum rule), 2 runs (112 atoms): 2,310 to 3,801 s each on 16 vCPUs (AMD EPYC, Intel Xeon)."]}